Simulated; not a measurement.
{"formula": "Ti2PdSn", "space_group": "P4/mmm", "property": "magnetic ground state among collinear orders", "method": {"name": "r²SCAN", "program": "dft", "known_error": "On metals with no moment on V to Ni or in an f shell in our tests, it told rightly whether a magnet has a net moment or is an antiferromagnet in 4 of 7, gave moments to 7 of 18 that have no magnetic order, and made weak magnets' moments several times too large. Its competing phases and elements may have used any of our builds. Put on one zero, their energies agreed within 0.13 meV per atom in nine of ten, but about one magnetic run in fifty ended in another state."}, "notes": ["The moments are spins alone, and a site's is that within a sphere whose radius is about 0.4 of its atom's shortest bond.", "The values with spin–orbit coupling rest on a further run, with no atom moved and the spins started along c. All the others leave it out.", "The polarisation is averaged over about 0.1 eV.", "r²SCAN can give a metal moments that are too large, or that the real one lacks, and can choose the wrong order."], "caution": "Some of these results are doubtful; see the notes after them.", "structure": {"cell": {"a": 4.026, "c": 4.261}, "sites": [["Ti", "2e", 0, 0.5, 0.5], ["Pd", "1a", 0, 0, 0], ["Sn", "1c", 0.5, 0.5, 0]], "relaxed_in": "r²SCAN", "starting_structure": "a calculated one from the Alexandria database"}, "values": {"magnetic_order": "ferromagnetic", "kind_of_order_is_decided_in_this_method": false, "net_moment_μB_per_formula_unit": 2.25, "magnetisation_T": 0.38, "site_moments_μB": {"Ti": 0.88, "Pd": 0.09}, "spin_polarisation_at_fermi_level_percent": 15, "with_spin_orbit": {"sizes_of_spin_moments_μB": {"Ti": 0.88}, "net_spin_moment_μB_per_formula_unit": 2.27}, "without_it_on_the_same_k_points": {"sizes_of_spin_moments_μB": {"Ti": 0.89}, "net_spin_moment_μB_per_formula_unit": 2.27}, "list_of_orders": [{"order": "parallel spins", "energy_meV_per_magnetic_atom": 0}, {"order": "spins opposed in none of the Ti–Ti pairs at 2.84 Å, none at 4.02 Å and all at 4.27 Å", "energy_meV_per_magnetic_atom": 5.2}, {"order": "spins opposed in 1/4 of the Ti–Ti pairs at 2.84 Å, half at 4.02 Å and all at 4.27 Å", "energy_meV_per_magnetic_atom": 12.7}, {"order": "spins opposed in half of the Ti–Ti pairs at 2.84 Å, half at 4.02 Å and all at 4.27 Å", "energy_meV_per_magnetic_atom": 23}, {"order": "spins opposed in all of the Ti–Ti pairs at 2.84 Å, none at 4.02 Å and all at 4.27 Å (0.3 μB on Ti)", "energy_meV_per_magnetic_atom": 93}]}, "ground_state": {"method": "r²SCAN", "program": "dft", "energy_above_hull_meV_per_atom": 16}, "notes_on_the_results": {"notes": ["By their coarse meshes of k-points, the list's energies can be several meV off.", "Another structure of this formula, one from Alexandria in space group I4/mmm, lies 10 meV per atom below the crystal.", "The magnetic order is undecided, since the lowest states are too close to rank with confidence. One of them has opposed spins and no net moment, and the values are for another.", "This is the lowest state found from 11 collinear starts. The list's distances and energies, per Ti, are from rougher runs with fewer k-points, on the structure relaxed from parallel spins. With the full k-points, and relaxed only where that promised a gain, the best other state lies 2.4 meV per Ti higher. The list leaves out further states, from +46 up."]}}